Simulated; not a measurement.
{"formula": "Hg2P2O7·2H2O", "space_group": "P-1", "property": "elastic stiffness", "method": {"name": "r²SCAN, from the stresses under strains of about 1% with the atoms relaxed, at 0 K", "program": "dft", "known_error": "In our tests of r²SCAN on semiconductors and insulators without moments, the bulk modulus was typically 6% from the measured one (167 crystals), and the shear modulus 4%, mostly too high (57)."}, "notes": ["The constants are the independent ones, in Voigt's notation, with x along a and y in the plane of a and b.", "The first three moduli are a polycrystal's, as Hill's means of Reuss's and Voigt's bounds, and they give the sound speeds and the Debye temperature. The hydrostatic bulk modulus is a single crystal's, in the limit of zero pressure. The minimum conductivity is Cahill's estimate of what vibrations alone would carry in the same solid fully disordered, at high temperature, and isn't the crystal's.", "An elastically stable crystal can still have unstable vibrations.", "The values leave out spin–orbit coupling.", "The remaining notes are on the crystal's structure and ground state.", "The gap in r²SCAN is typically 20 to 30% too narrow, by our tests."], "values": {"bulk_modulus_GPa": 41.3, "shear_modulus_GPa": 18.9, "young_modulus_GPa": 49.3, "poisson_ratio": 0.3, "elastically_stable": true, "elastic_constants_GPa": {"C11": 47.7, "C12": 26.4, "C13": 29.1, "C22": 77.1, "C23": 43.2, "C33": 74.4, "C44": 22.3, "C55": 20.2, "C66": 24.5, "C14": 5.6, "C15": -2.2, "C16": 1.2, "C24": 2.1, "C25": 0.5, "C26": 11.0, "C34": 3.9, "C35": 5.5, "C36": 1.2, "C45": 0.0, "C46": 0.0, "C56": 3.3}, "density_g_per_cm3": 5.34, "hydrostatic_bulk_modulus_GPa": 38.5, "bulk_modulus_bounds_GPa": [38.5, 44.1], "shear_modulus_bounds_GPa": [17.8, 20.1], "universal_anisotropy_index": 0.8, "bulk_over_shear_modulus": 2.18, "young_moduli_along_x_y_z_GPa": [33.1, 44.8, 41.9], "linear_compressibilities_along_x_y_z_per_TPa": [16.0, 5.93, 3.99], "longitudinal_sound_speed_km_per_s": 3.53, "transverse_sound_speed_km_per_s": 1.88, "mean_sound_speed_km_per_s": 2.1, "debye_temperature_K": 280, "minimum_lattice_thermal_conductivity_W_per_m_K": 0.81}, "structure": {"cell": {"a": 6.949, "b": 7.444, "c": 7.968, "alpha": 84.65, "beta": 75.13, "gamma": 72.69}, "sites": [["Hg", "2i", 0.1938, 0.2275, 0.0246], ["Hg", "2i", 0.2571, 0.6398, 0.255], ["H", "2i", 0.1737, 0.279, 0.5143], ["H", "2i", 0.189, 0.1088, 0.6444], ["H", "2i", 0.2051, 0.0384, 0.3721], ["H", "2i", 0.4246, 0.9646, 0.2493], ["P", "2i", 0.2244, 0.5351, 0.6875], ["P", "2i", 0.3306, 0.7965, 0.86], ["O", "2i", 0.0072, 0.4321, 0.2269], ["O", "2i", 0.1171, 0.1725, 0.555], ["O", "2i", 0.1622, 0.7646, 0.018], ["O", "2i", 0.2718, 0.4866, 0.4975], ["O", "2i", 0.2746, 0.7331, 0.694], ["O", "2i", 0.2783, 0.9738, 0.2605], ["O", "2i", 0.3109, 0.0068, 0.8211], ["O", "2i", 0.3613, 0.3874, 0.7841], ["O", "2i", 0.4526, 0.315, 0.1316]], "relaxed_in": "r²SCAN", "starting_structure": "a measured one from the Crystallography Open Database"}, "ground_state": {"method": "r²SCAN", "program": "dft", "energy_above_hull_meV_per_atom": 5, "magnetic_order": "none"}, "run_times": {"this_property": ["r²SCAN relaxation in a fixed cell for the elastic constants, 13 runs (34 atoms, 60 k-points): from 15 s (1 step) to 48 s (8 steps) on 16 vCPUs (AMD EPYC), summing to 8.8 min."]}}